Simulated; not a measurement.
{"formula": "LiCuNpTe3", "space_group": "Pmma", "property": "magnetic ordering temperature, exchange couplings and magnons", "method": {"name": "r²SCAN+rVV10 fit to collinear orders' energies, with a classical Monte Carlo", "program": "The DFT code and UppASD 6.0.2", "known_error": "Our tests had too few crystals with such spins to give its error."}, "notes": ["These values belong to the calculated collinear order, which may well not be the real one, and another order would have others.", "The couplings are from the energies of collinear orders, with the relaxed crystal held. 14 runs were made, in cells of up to 48 atoms. The k-meshes have 16 to 32 points.", "The Curie–Weiss temperature is much rougher than an ordering temperature, and can have the wrong sign where couplings compete.", "With the same couplings, quantum spins S would have mean-field and Curie–Weiss temperatures (S + 1)/S times as large as these classical ones.", "The remaining notes are on the crystal's structure and ground state.", "A partly filled 5f shell has several states in r²SCAN, and a calculation can end in one that is up to 0.1 eV per atom above the lowest, with another gap and another ranking of the magnetic orders. An order of the 5f electrons can distort a crystal far more here than it really does: in our tests it strained a cubic one by 3.5%.", "The ground state's moments on neptunium are the spins alone, without the orbital moments that spin–orbit coupling brings. The real moments on neptunium, and their order, may be quite different, or they may vanish.", "Spin–orbit coupling, which is left out, splits the 5f bands of neptunium, and may change the band gap markedly.", "r²SCAN+rVV10 can choose the wrong magnetic order, or give one to a crystal that really has none."], "caution": "Some of these results are doubtful; see the notes after them.", "structure": {"cell": {"a": 11.215, "b": 4.218, "c": 7.06}, "sites": [["Li", "2e", 0.25, 0, 0.3996], ["Cu", "2f", 0.25, 0.5, 0.0288], ["Np", "2a", 0, 0, 0], ["Te", "2e", 0.25, 0, 0.8117], ["Te", "4j", 0.0803, 0.5, 0.2811]], "relaxed_in": "r²SCAN+rVV10", "starting_structure": "a calculated one from the Open Quantum Materials Database"}, "values": {"neel_temperature_K": null}, "ground_state": {"method": "r²SCAN+rVV10", "program": "dft", "energy_above_hull_meV_per_atom": 64, "magnetic_order": "antiferromagnetic", "kind_of_order_is_decided_in_this_method": false}, "notes_on_the_results": {"notes": ["The fit is too poor for any of the figures below to be given as a value. Such a misfit comes from couplings of more than two spins, from orbitals that are filled differently in different orders, or from longer couplings than could be fitted.", "They are fitted to E = −Σ J e·e over pairs of unit vectors, so a positive J favours parallel spins. There are 6 couplings, out to 8.4 Å, which take in those of longer bonds. Of the couplings, 5 are too small to tell from none, and taken as none. The fit misses the energies by 17 meV per spin, where those energies span 59 meV per spin. The spins are Np 3.1 μB, by the orders' net moments. Spin–orbit coupling is left out, and the functional describes the f moments of Np badly, so what follows may be far from the truth.", "The chief couplings in meV, each with the first atom's number of such neighbours and how their spins lie: Np–Np −5.20 (4 at 7.02 Å, half opposed).", "All of one atom's couplings add up to: Np 0.00 meV. In such a sum each counts as positive where it favours this order. In the model, parallel spins lie 10 meV per spin above this order, with the structure held.", "Cooled in UppASD, the model ends in a spiral or canted state, 10 meV per spin below this order. In that state the Np–Np pairs at 7.02 Å that are parallel in this order have a mean cosine of −1.00. The gain is under twice what the fit misses its own energies by, so it doesn't show which state is really lower.", "In a classical Monte Carlo (UppASD) the cooled state orders at 37 K, against 80 K in mean field. That state isn't the collinear order that was calculated. In one direction its order has next to no stiffness, since its layers or chains are hardly coupled or since couplings cancel, and a lone layer or chain of such spins never quite orders. So the Monte Carlo's figure is only an estimate: the temperature at which the order spreads across the finite sample that was simulated, or across one of its layers. Whether and where the real crystal orders would depend on its anisotropy and on quantum fluctuations, which are left out. The Curie–Weiss temperature is −80 K for these classical spins.", "The remaining notes are on the crystal's structure and ground state.", "The crystal's relaxation began in space group Cmcm with 12 atoms in the primitive cell, and didn't keep that symmetry.", "The pattern of the opposed spins is in doubt, since the order that was lowest in rougher runs seems to lack a change of structure by which the ground state gained.", "In r²SCAN+rVV10, a gap as narrow as this crystal's is often half the real one, or less."]}, "run_times": {"this_property": ["r²SCAN+rVV10 single point, 11 runs (spin-polarised): from 99 s (24 atoms, 32 k-points) to 19 min (48 atoms, 18 k-points) on 16 vCPUs (AMD EPYC), summing to 61 min.", "r²SCAN+rVV10 single point, 3 runs (48 atoms, spin-polarised): from 21 min (16 k-points) to 35 min (18 k-points) on 32 vCPUs (AMD EPYC), summing to 77 min.", "r²SCAN+rVV10 single point, with its SCF unconverged, 3 runs (48 atoms, spin-polarised): from 10 min to 16 min (both of those: 18 k-points) on 16 vCPUs (AMD EPYC), summing to 38 min.", "UppASD, classical Heisenberg Monte Carlo temperature scan with the model's ground state (4 spins and 8 couplings per cell, supercells of some thousands of spins): 53 s on 16 vCPUs (AMD EPYC).", "Together these used 68 vCPU-hours."]}}